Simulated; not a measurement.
{"formula": "BaCaCo2F8", "space_group": "P-1", "property": "magnetic ground state among collinear orders", "method": {"name": "r²SCAN+U (U = 2.3 eV on Co)", "program": "dft", "known_error": "On oxides and halides with a U in our tests, it told rightly whether a magnet has a net moment or is an antiferromagnet in 158 of 184, missed measured ordered moments by 0.3 μB on average, and gave an order to 10 of 11 that really have none. Its competing phases and elements may have used any of our builds. Put on one zero, their energies agreed within 0.13 meV per atom in nine of ten, but about one magnetic run in fifty ended in another state."}, "notes": ["The moments are spins alone, and a site's is that within a sphere whose radius is about 0.4 of its atom's shortest bond.", "A label such as F2 counts that element's sites, in the structure's order.", "In our tests on five chlorides and bromides, the gap in r²SCAN with a U was up to 1.5 eV too narrow. We have tested no fluoride, whose gap may be several eV too narrow."], "caution": "Some of these results are doubtful; see the notes after them.", "structure": {"cell": {"a": 4.018, "b": 5.278, "c": 8.448, "alpha": 84.27, "beta": 89.78, "gamma": 82.49}, "sites": [["Ba", "1a", 0, 0, 0], ["Ca", "1b", 0, 0, 0.5], ["Co", "2i", 0.4321, 0.4559, 0.6911], ["F", "2i", 0.0641, 0.701, 0.3106], ["F", "2i", 0.121, 0.7631, 0.7399], ["F", "2i", 0.4461, 0.2611, 0.4898], ["F", "2i", 0.447, 0.2822, 0.9082]], "relaxed_in": "r²SCAN+U (U = 2.3 eV on Co)", "starting_structure": "a calculated one from the Alexandria database"}, "values": {"magnetic_order": "antiferromagnetic", "kind_of_order_is_decided_in_this_method": true, "net_moment_μB_per_formula_unit": 0.0, "site_moments_μB": {"Co": [2.6, -2.6], "F2": [0.03, -0.03], "F4": [0.03, -0.03]}, "list_of_orders": [{"order": "the ground state's order (spins opposed in all of the Co–Co pairs at 3.27 Å, all at 4.02 Å, all at 5.28 Å and all at 5.32 Å)", "energy_meV_per_magnetic_atom": -5.8}, {"order": "spins opposed in all of the Co–Co pairs at 3.27 Å, all at 4.02 Å, all at 5.28 Å and none at 5.32 Å", "energy_meV_per_magnetic_atom": -5.8}, {"order": "spins opposed in all of the Co–Co pairs at 3.27 Å, all at 4.02 Å, none at 5.28 Å and all at 5.32 Å", "energy_meV_per_magnetic_atom": -5.7}, {"order": "spins opposed in all of the Co–Co pairs at 3.27 Å, all at 4.02 Å, none at 5.28 Å and none at 5.32 Å", "energy_meV_per_magnetic_atom": -5.7}, {"order": "parallel spins", "energy_meV_per_magnetic_atom": 0}]}, "ground_state": {"method": "r²SCAN+U", "program": "dft", "energy_above_hull_meV_per_atom": 82}, "notes_on_the_results": {"notes": ["By their coarse meshes of k-points, the list's energies can be several meV off.", "Spins are opposed in all of the Co–Co pairs at 3.27 Å and in all at 4.02 Å. The spins form alternating (−1 1 2) layers, 2.5 Å apart.", "This is the lowest state found from 17 collinear starts. The list's distances and energies, per Co, are from rougher runs with fewer k-points, on the structure relaxed from parallel spins. With the full k-points, and relaxed only where that promised a gain, this state lies 5.8 meV per Co below parallel spins. Relaxing this order promised next to no gain, so its structure is the one to which the parallel start relaxed. The list leaves out further states, from −5.6 up.", "The electrons with a U may settle in several states, and this is the lowest that a search found in this cell."]}}